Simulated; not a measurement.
{"formula": "Rb2NaAlSb2", "space_group": "Ibam", "property": "band gap", "method": {"name": "HSE06, without phonons or spin–orbit coupling, but for the values that name the coupling", "program": "dft", "known_error": "In our tests on 150 semiconductors to which it gave 1 to 4 eV, HSE06 missed the measured gap by 0.3 eV on average, and was up to about 1 eV too narrow in ionic ones."}, "notes": ["HSE06's band edges were sought on its k-mesh, at points where the ground state's bands lie at or near their edges, and where its own levels pointed to a narrower gap. So a place that symmetry doesn't fix is usually taken from those bands, and is only rough.", "The change that spin–orbit coupling makes to the gap is from HSE06 made self-consistent with it.", "In our tests on 16 gaps under 4 eV, HSE06 with the coupling was 0.2 eV narrower than measured on average, and it can be 1 eV narrower in an ionic crystal.", "Coordinates of k are in the reciprocal axes of the conventional cell."], "values": {"band_gap_eV": 1.71, "gap_type": "indirect", "valence_top_at": "near k = (0.33, 0, 0)", "conduction_bottom_at": "near k = (0, 1, 0.33)", "least_direct_gap_eV": 1.88, "least_direct_gap_at": "near k = (0, 1, 0.28)", "band_gap_with_spin_orbit_eV": 1.6, "least_direct_gap_with_spin_orbit_eV": 1.82}, "structure": {"cell": {"a": 7.178, "b": 16.209, "c": 7.017}, "sites": [["Rb", "8j", 0.2306, 0.1714, 0], ["Na", "4a", 0, 0, 0.25], ["Al", "4b", 0.5, 0, 0.25], ["Sb", "8j", 0.2057, 0.4062, 0]], "relaxed_in": "r²SCAN+rVV10", "starting_structure": "a calculated one, made by putting other elements into a structure from the Materials Project or the Crystallography Open Database and relaxing it with the learned potential PET-OMat"}, "ground_state": {"method": "r²SCAN+rVV10", "program": "dft", "energy_above_hull_meV_per_atom": 0, "band_gap_eV": 1.42, "band_gap_with_spin_orbit_eV": 1.36, "magnetic_order": "none"}, "run_times": {"this_property": ["HSE06 single point with band energies, 2 runs (12 atoms): 10 s (9 k-points, bands at 3 k-points) and 38 s (48 k-points, bands at 7 k-points) on 16 vCPUs.", "HSE06+SOC single point with band energies (12 atoms, 9 k-points, bands at 3 k-points): 51 s on 16 vCPUs (AMD EPYC).", "Together these used 26 vCPU-minutes."]}}